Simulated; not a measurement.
{"formula": "Pd2AgGa6", "space_group": "C2/m", "property": "orbital make-up of the electronic states", "method": {"name": "r²SCAN, with Löwdin's projections of the states", "program": "our DFT code", "known_error": "In our tests on 61 crystals, our DFT code and VASP agreed within 0.05 eV on a centre and 1 point on a share nine times in ten, but another choice of orbitals often changes a share by 10 to 60% of itself, and typically moves a centre by 0.1 eV, or by 0.3 for an early metal's d and 0.7 for a metal's p."}, "notes": ["Our DFT code projects the states on free atoms' orbitals, made orthogonal by Löwdin's method, and our own script averages over energy, so counts and shares are approximate.", "A shell's centre is the mean energy of the middle 80% of its filled states, over all its element's atoms, and its marks are the means around their 10% and 90% points. Its count includes its share of the bonds, so a formally empty shell has one too.", "Energies are from the Fermi level, and states are counted down to −12 eV, or −17 for Ga 4s and Ga 4p. A shell may have gaps between its marks, so its centre is a mean and needn't be a level. Weight in a distant band can pull a mark far out, and the centre too.", "Densities of states are of both spins, and are converged to about 5%, except beside narrow peaks and in dips. Those at the Fermi level are averaged over about 0.1 eV, so beside a steep edge they take in its tail.", "The rest of the states lies in shells that aren't named, such as most elements' outer s, or in no orbital, as between the atoms. Most metals' empty p shells aren't projected on, so their neighbours' counts and shares take in part of that weight."], "structure": {"cell": {"a": 14.098, "b": 3.294, "c": 7.516, "beta": 119.94}, "sites": [["Pd", "4i", 0.3363, 0, 0.6707], ["Ag", "2a", 0, 0, 0], ["Ga", "4i", 0.0338, 0, 0.3775], ["Ga", "4i", 0.2975, 0, 0.2998], ["Ga", "4i", 0.3563, 0, 0.037]], "relaxed_in": "r²SCAN", "starting_structure": "a calculated one from the Alexandria database"}, "values": {"filled_shells": {"Pd 4d": {"electrons_per_atom": 9.3, "centre_eV": -3.56, "lower_mark_eV": -5.5, "upper_mark_eV": -1.9}, "Ag 4d": {"electrons_per_atom": 9.7, "centre_eV": -5.6, "lower_mark_eV": -6.8, "upper_mark_eV": -3.9}, "Ga 4s": {"electrons_per_atom": 1.1, "centre_eV": -6.33, "lower_mark_eV": -9.9, "upper_mark_eV": -1.8}, "Ga 4p": {"electrons_per_atom": 2.0, "centre_eV": -3.93, "lower_mark_eV": -8.6, "upper_mark_eV": -0.7}}, "states_at_the_fermi_level_per_eV_per_atom": 0.31, "mean_states_per_eV_per_atom_in_ranges_from_the_fermi_level": {"−1.5 to 0 eV": 0.34, "−0.3 to 0 eV": 0.31, "0 to 0.3 eV": 0.27, "0 to 1.5 eV": 0.28}, "shares_at_the_fermi_level_percent": {"Ga 4p": 63, "Pd 4d": 16, "Ga 4s": 11, "Ag 4d": 3, "the rest": 7}, "states_at_the_fermi_level_per_eV_per_atom_of_its_element": {"Pd 4d": 0.23, "Ag 4d": 0.087, "Ga 4s": 0.052, "Ga 4p": 0.29}}, "ground_state": {"method": "r²SCAN", "program": "our DFT code", "energy_above_hull_meV_per_atom": 91, "magnetic_order": "none"}, "notes_on_the_results": {"notes": ["Within 1.5 eV of the Fermi level the density of states, per eV and atom and averaged over about 0.1 eV, is highest (0.45) at the lower end of that range. Within 1.5 eV of the Fermi level it is lowest (0.25) at +0.30 eV."]}, "run_times": {"this_property": ["Our DFT code, r²SCAN single point with density of states (9 atoms, 12×12×12 k-mesh, 22×22×22 k-mesh for the density of states): 2.1 min on 16 vCPUs (AMD EPYC)."]}}